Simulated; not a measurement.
{"formula": "Na2Li2CeO4", "space_group": "C2/m", "property": "spin–orbit splittings at the band edges", "method": {"name": "r²SCAN with spin–orbit coupling", "program": "dft", "known_error": "In our tests on 11 semiconductors with no atom heavier than tellurium, r²SCAN's split-off energies were typically 5% under the measured ones (in Carrier and Wei, arXiv:cond-mat/0403409), while its gaps are usually too narrow, and its spin splittings have had only one test against measurement (Sakano et al., arXiv:1205.3005)."}, "notes": ["The bands, and so the gap, were made self-consistent with spin–orbit coupling, with no atom moved.", "The crystal has an inversion, which with time reversal keeps every level twofold, so no band's spins are split.", "Coordinates of k are in the reciprocal axes of the conventional cell.", "The remaining notes are on the crystal's structure and ground state.", "The gap in r²SCAN is typically 20 to 30% too narrow, by our tests."], "structure": {"cell": {"a": 11.069, "b": 3.438, "c": 7.977, "beta": 127.68}, "sites": [["Na", "4i", 0.1732, 0, 0.7785], ["Li", "4i", 0.3431, 0, 0.6148], ["Ce", "2a", 0, 0, 0], ["O", "4i", 0.2218, 0, 0.3143], ["O", "4i", 0.4362, 0, 0.1234]], "relaxed_in": "r²SCAN", "starting_structure": "a calculated one from the Alexandria database"}, "values": {"r²SCAN_gap_without_the_coupling_eV": 2.6, "r²SCAN_gap_with_the_coupling_eV": 2.55, "valence_top_at": "Γ", "conduction_bottom_at": "zone-boundary point k = (1, 0, −0.5)", "valence_spin_splitting_meV": 0, "valence_spin_splitting_coefficient_α_eV_Å": 0, "conduction_spin_splitting_meV": 0, "conduction_spin_splitting_coefficient_α_eV_Å": 0}, "ground_state": {"method": "r²SCAN", "program": "dft", "energy_above_hull_meV_per_atom": 36, "magnetic_order": "none"}, "notes_on_the_results": {"notes": ["Without the coupling, neither edge is a threefold level that lies clear of the other bands, so no split-off energy is given."]}, "run_times": {"this_property": ["r²SCAN+SOC single point with band energies (9 atoms, 81 k-points, with a search for the band edges over many further k-points): 5 s on 16 vCPUs (Intel Xeon)."]}}